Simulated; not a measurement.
{"formula": "Ba2MgAs2", "space_group": "Cmc2_1", "property": "refractive index and optical absorption", "method": {"name": "r²SCAN+rVV10 by independent particles, moved to HSE06's gap, without excitons, local fields, phonons or spin–orbit coupling", "program": "dft", "known_error": "In our tests on 54 crystals with direct gaps over 1.2 eV, it missed the refractive index measured below the gap by 3% on average, while Abbe numbers were about a quarter too high, and absorption near the edge was often only half the measured."}, "notes": ["The onsets share the error of HSE06's gap. In our tests on 150 semiconductors to which it gave 1 to 4 eV, HSE06 missed the measured gap by 0.3 eV on average, and was up to about 1 eV too narrow in ionic ones.", "The remaining notes are on the crystal's structure and ground state.", "The gap in r²SCAN+rVV10 is typically 20 to 30% too narrow, by our tests."], "caution": "Some of these results are doubtful; see the notes after them.", "values": {"refractive_index_at_long_wavelengths": 2.85, "electronic_permittivity": 8.13, "refractive_index_at_589_nm": 3.49, "refractive_index_at_589_nm_by_polarisation": {"along a": 3.49, "along b": 3.41, "along c": 3.56}, "birefringence_at_long_wavelengths": 0.085, "birefringence_at_589_nm": 0.154, "abbe_number": null, "onset_of_direct_absorption_at_1_per_μm_eV": 1.66, "onset_above_band_gap_eV": 0.2, "onset_of_direct_absorption_at_10_per_μm_eV": 2.3, "direct_absorption_at_589_nm_per_μm": 4.7, "efficiency_of_an_ideal_solar_cell_0.5_μm_thick_by_direct_absorption_percent": 24.9}, "structure": {"cell": {"a": 4.58, "b": 17.3, "c": 8.138}, "sites": [["Ba", "4a", 0, 0.0422, 0], ["Ba", "4a", 0, 0.2037, 0.3275], ["Mg", "4a", 0, 0.4072, 0.1411], ["As", "4a", 0, 0.168, 0.7135], ["As", "4a", 0, 0.4437, 0.8031]], "relaxed_in": "r²SCAN+rVV10", "starting_structure": "a calculated one from the Open Quantum Materials Database"}, "ground_state": {"method": "r²SCAN+rVV10", "program": "dft", "energy_above_hull_meV_per_atom": 0, "magnetic_order": "none"}, "notes_on_the_results": {"notes": ["Every transition is moved up by 0.25 eV, which makes the least direct gap 1.56 eV, as in HSE06. The band gap in HSE06 is 1.46 eV, and without phonons nothing is absorbed between the two.", "The transition across r²SCAN+rVV10's least direct gap, at Γ, is weak: its Kane energy 2|p|²/m is 0.47 eV, as a mean over polarisations (1.4 along a, 0.00 along b and 0.00 along c). The first transition at that point whose mean Kane energy is 1 eV or more lies 0.17 eV higher.", "Some polarisation reaches 1 per μm at 1.63 eV, and at 1.79 eV all of them do, a spread of 0.17 eV. By axis, it is first reached at 1.63 eV along a, 1.79 eV along b and 1.72 eV along c.", "Up to 9 eV, the mean ε₂, smoothed, has a peak of 12 at 4.5 eV.", "Light of 589 nm lies above the direct gap, so the index there is the real part of a complex one, which we haven't tested and which can change fast with the wavelength. The mean index rises by 0.3526 from 656 to 486 nm, for an Abbe number of 7.1, which doesn't count, since the crystal absorbs at or near those wavelengths.", "Sunlight (AM1.5G) offers 30.5 mA/cm² above the band gap of 1.46 eV, of which a film 500 nm thick on a mirror, with no reflection at its front, absorbs 23.4 by direct transitions. With only the radiative loss of a perfect absorber with that gap, a film's efficiency would be 24.9%."]}, "run_times": {"this_property": ["HSE06 single point with band energies (10 atoms, 48 k-points, bands at 2 k-points): 43 s on 16 vCPUs (AMD EPYC).", "r²SCAN+rVV10 single point with independent-particle optics, 2 runs (10 atoms, 48 k-points): 40 s (1 k-point for the optics, 37 empty bands) and 7.3 min (77 empty bands) on 4 vCPUs (AMD EPYC).", "Together these used 43 vCPU-minutes."]}}